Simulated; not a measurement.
{"formula": "Ra2OsH6", "space_group": "Fm-3m", "property": "Mössbauer parameters", "of": {"nucleus": "189Os"}, "method": {"name": "r²SCAN", "program": "dft", "known_error": "In our tests its isomer shifts missed 5 measured ones by 0.18 mm/s on average, of a range of 5.3."}, "notes": ["The parameters are for atoms at rest. They are calculated with harder PAW data than usual. Velocities are for the γ ray of 36.2 keV.", "The isomer shift is against a source of ¹⁸⁹Ir, from the density at the nucleus by a straight line that is fitted to the measured shifts of 5 sites. So few sites, none of them in an alloy, make the known error itself unsure, and three of them are complex ions, which we calculated in salts of our own choice.", "The values leave out spin–orbit coupling.", "The remaining notes are on the crystal's structure and ground state.", "Nearly all the compounds of Ra from which the hull is built are copies of like elements' compounds, so a missing competing phase is likelier than usual.", "The gap in r²SCAN is typically 20 to 30% too narrow, by our tests."], "values": {"sites": {"Os": {"isomer_shift_mm_per_s": 0.44, "quadrupole_coupling_mm_per_s": 0}}}, "structure": {"cell": {"a": 8.281}, "sites": [["Ra", "8c", 0.25, 0.25, 0.25], ["Os", "4a", 0, 0, 0], ["H", "24e", 0.2095, 0, 0]], "relaxed_in": "r²SCAN", "starting_structure": "a guess, made by putting other elements into another crystal's structure, with its cell estimated from like compounds, by learned potentials and a fit to DFT's volumes"}, "ground_state": {"method": "r²SCAN", "program": "dft", "energy_above_hull_meV_per_atom": 0, "magnetic_order": "none"}, "notes_on_the_results": {"notes": ["By Löwdin's projections, Os's d orbitals hold 7.28 electrons. These counts move charge from anions to cations, so they compare only between sites with like neighbours, and to about 0.03 electron."]}, "run_times": {"this_property": ["r²SCAN single point with electric field gradients (9 atoms, 7×7×7 k-mesh, 800 eV cutoff): 6 s on 4 vCPUs (Intel Xeon).", "r²SCAN single point (9 atoms, 7×7×7 k-mesh): 6 s on 4 vCPUs (Intel Xeon).", "Together these used 48 vCPU-seconds."]}}